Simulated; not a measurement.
{"formula": "K2BaCu(NO2)6", "space_group": "Fmmm", "property": "magnetic ground state among collinear orders", "method": {"name": "r²SCAN+U (U = 3 eV on Cu)", "program": "dft", "known_error": "It can choose the wrong order, or give one to a crystal that really has none, and on three antiferromagnets of divalent Cu in our tests, r²SCAN with a U made the strongest coupling 1.3 to 1.9 times the measured one. Its competing phases and elements may have used one too. Put on one zero, their energies agreed within 0.13 meV per atom in nine of ten, but about one magnetic run in fifty ended in another state."}, "notes": ["The moments are spins alone, and a site's is that within a sphere whose radius is about 0.4 of its atom's shortest bond.", "A label such as N1 counts that element's sites, in the structure's order.", "In our tests on ten oxides and oxychlorides of divalent Cu, the gap in r²SCAN with a U missed measured ones by 0.4 eV on average, and was from 1.0 too narrow to 0.4 too wide."], "caution": "Some of these results are doubtful; see the notes after them.", "structure": {"cell": {"a": 10.641, "b": 10.69, "c": 11.196}, "sites": [["K", "8f", 0.25, 0.25, 0.25], ["Ba", "4a", 0, 0, 0], ["Cu", "4b", 0, 0, 0.5], ["N", "8g", 0.3088, 0, 0], ["N", "8h", 0, 0.3089, 0], ["N", "8i", 0, 0, 0.2939], ["O", "16m", 0, 0.0998, 0.2351], ["O", "16n", 0.2491, 0, 0.0955], ["O", "16o", 0.1005, 0.2494, 0]], "relaxed_in": "r²SCAN+U (U = 3 eV on Cu)", "starting_structure": "a measured one from the Crystallography Open Database"}, "values": {"magnetic_order": "ferromagnetic", "kind_of_order_is_decided_in_this_method": false, "net_moment_μB_per_formula_unit": 1.0, "magnetisation_T": 0.037, "site_moments_μB": {"Cu": 0.57, "N1": 0.04, "N2": 0.04}, "list_of_orders": [{"order": "spins opposed in all of the Cu–Cu pairs at 7.54 Å and none at 7.72 Å", "energy_meV_per_magnetic_atom": -0.7}, {"order": "spins opposed in half of the Cu–Cu pairs at 7.54 Å and half at 7.72 Å", "energy_meV_per_magnetic_atom": -0.7}, {"order": "spins opposed in all of the Cu–Cu pairs at 7.54 Å and all at 7.72 Å", "energy_meV_per_magnetic_atom": -0.7}, {"order": "parallel spins", "energy_meV_per_magnetic_atom": 0}]}, "ground_state": {"method": "r²SCAN+U", "program": "dft", "energy_above_hull_meV_per_atom": 156}, "notes_on_the_results": {"notes": ["By their coarse meshes of k-points, the list's energies can be several meV off.", "The magnetic order is undecided, since the lowest states are too close to rank with confidence. One of them has opposed spins and no net moment, and the values are for another. The spins lie 7.5 Å or more apart and hardly couple, so they would be paramagnetic at all but the lowest temperatures.", "No state is clearly lower than this one, of those found from six collinear starts. The list's distances and energies, per Cu, are from rougher runs with fewer k-points, on the structure relaxed from parallel spins. With the full k-points, and relaxed only where that promised a gain, the best other state lies 0.7 meV per Cu lower. That is so slight that parallel spins are shown by convention. The gap depends on the order: in r²SCAN+U and on the same k-points, another state, with opposed spins and no net moment, has a gap that is 0.07 eV wider. The list leaves out further states, from 0.0 up.", "The electrons with a U may settle in several states, and this is the lowest that a search found in this cell."]}}